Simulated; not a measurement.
{"formula": "Pd2Au2In3", "space_group": "Cmmm", "property": "relaxed structure and formation energy", "method": {"name": "r²SCAN", "program": "dft", "known_error": "On alloys and other crystals with few anions or none in our tests, it missed measured formation enthalpies by 0.05 eV per atom and volumes by 1.5% on average. Its competing phases and elements may have used any of our builds. Put on one zero, their energies agreed within 0.13 meV per atom in nine of ten, but about one magnetic run in fifty ended in another state."}, "notes": ["A learned potential took the relaxation's first steps, and DFT finished it. No distortion of lower symmetry was looked for, except any that an order of spins or orbitals brings, so the crystal may be unstable against one.", "The values with spin–orbit coupling rest on a further run, with no atom moved. All the others leave it out.", "The hull is built from a list of measured and predicted phases of these elements, in the same method. Most of those were relaxed by a learned potential and then loosely by DFT, which in a few left the potential's cell as it was.", "In our tests the cohesive energies of 22 transition metals missed by 0.4 eV per atom on average, and a compound carries its elements' errors in proportion.", "The states at the Fermi level are averaged over about 0.1 eV.", "A label such as In1 counts that element's sites, in the structure's order.", "The formation energy is relative to fcc Pd (ferromagnetic in r²SCAN, unlike the real metal; the moments lower that metal by about 10 meV per Pd atom), fcc Au and tetragonal In.", "Our list of phases has no other structure of this formula, so none was compared."], "values": {"formation_energy_eV_per_atom": -0.346, "energy_above_hull_meV_per_atom": 75, "cohesive_energy_eV_per_atom": 3.52, "band_gap_eV": 0.0, "states_at_fermi_level_per_eV_per_atom": 0.32, "unenhanced_sommerfeld_coefficient_mJ_per_K2_per_mol_of_atoms": 0.76, "density_g_per_cm3": 12.15, "volume_Å3_per_atom": 18.57, "magnetic_order": "none", "formation_energy_with_spin_orbit_eV_per_atom": -0.343, "band_gap_with_spin_orbit_eV": 0.0, "states_at_fermi_level_with_spin_orbit_per_eV_per_atom": 0.33, "dimensions_of_bonding": 3, "is_polar": false, "nearest_neighbours_Å": {"Au–Au": 2.76, "Au–In": 2.84, "Pd–In": 2.84}, "neighbours": {"Pd": "8 In (4 at 2.84 and 4 at 2.86 Å), 3 Pd (1 at 3.13 and 2 at 3.23 Å) and 1 Au at 3.19 Å", "Au": "4 Au (2 at 2.76 and 2 at 3.23 Å), 4 In at 2.84 Å and 1 Pd at 3.19 Å", "In1": "8 Pd at 2.84 Å and 4 In (2 at 3.18 and 2 at 3.23 Å)", "In2": "4 Au at 2.84 Å, 4 Pd at 2.86 Å and 3 In (1 at 3.18 and 2 at 3.23 Å)"}, "lowest_mixture_of_other_formulas": [{"formula": "AuIn", "space_group": "Cmcm", "share_of_atoms": 0.381, "formation_energy_eV_per_atom": -0.28, "structure_is_from": "our own calculations"}, {"formula": "Pd2AuIn", "space_group": "P4/mmm", "share_of_atoms": 0.381, "formation_energy_eV_per_atom": -0.478, "structure_is_from": "OQMD"}, {"formula": "Pd2In3", "space_group": "P-3m1", "share_of_atoms": 0.238, "formation_energy_eV_per_atom": -0.556, "structure_is_from": "the Materials Project"}], "energy_above_that_mixture_meV_per_atom": 75}, "structure": {"cell": {"a": 3.453, "b": 23.299, "c": 3.233}, "sites": [["Pd", "4i", 0, 0.0672, 0], ["Au", "4i", 0, 0.2039, 0], ["In", "2c", 0.5, 0, 0.5], ["In", "4j", 0, 0.3635, 0.5]], "relaxed_in": "r²SCAN", "before_relaxation": {"source": "a calculated one from the Alexandria database", "space_group": "Cmmm", "cell": {"a": 3.639, "b": 22.636, "c": 3.254}, "sites": [["Pd", "4i", 0, 0.068, 0], ["Au", "4i", 0, 0.2037, 0], ["In", "2c", 0.5, 0, 0.5], ["In", "4j", 0, 0.3622, 0.5]]}}, "notes_on_the_results": {"notes": ["No lower state came from starting with parallel spins."]}, "run_times": {"relaxation_and_ground_state": ["The learned potential PET-MAD, first guess at the structure, which DFT may not use (7 atoms): 11 s on 4 vCPUs (AMD EPYC).", "r²SCAN single point, 5 runs (7 atoms): from 13 s (240 k-points, light settings) to 33 s (720 k-points) on 4 vCPUs (Intel Xeon), summing to 1.8 min.", "r²SCAN relaxation, 2 runs (7 atoms): 9 s (288 k-points, 6 steps) and 17 s (720 k-points, 7 steps) on 16 vCPUs (AMD EPYC).", "r²SCAN single point with band energies (7 atoms, 336 k-points, bands at 282 k-points): 7 s on 16 vCPUs (AMD EPYC).", "r²SCAN single point with density of states (7 atoms, 140 k-points, 1,120-point k-mesh for the density of states): 28 s on 4 vCPUs (Intel Xeon).", "r²SCAN+SOC single point with density of states (7 atoms, 140 k-points, 1,120-point k-mesh for the density of states): 15 s on 16 vCPUs (AMD EPYC).", "Together these used 23 vCPU-minutes."]}}